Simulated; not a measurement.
{"formula": "K2UMoO6(IO3)2", "space_group": "P2_1/c", "property": "relaxed structure and formation energy", "method": {"name": "r²SCAN", "program": "dft", "known_error": "On compounds of Pa to Cm in our tests, with or without rVV10, it missed over 50 measured formation enthalpies by 0.07 to 0.08 eV per atom and 147 volumes by 2.2% on average. Its competing phases and elements may have used any of our builds. Put on one zero, their energies agreed within 0.13 meV per atom in nine of ten, but about one magnetic run in fifty ended in another state."}, "notes": ["A learned potential took the relaxation's first steps, and DFT finished it. No distortion of lower symmetry was looked for, except any that an order of spins or orbitals brings, so the crystal may be unstable against one.", "The values with spin–orbit coupling rest on a further run, with no atom moved. All the others leave it out. With Pa to Cm we haven't tested the coupling's effect on the formation energy against measurement, and it can differ much between functionals and between programs.", "The hull is built from a list of measured and predicted phases of these elements, in the same method. Most of those were relaxed by a learned potential and then loosely by DFT, which in a few left the potential's cell as it was.", "In our tests the cohesive energies of 22 transition metals missed by 0.4 eV per atom on average, and a compound carries its elements' errors in proportion.", "In our tests the cohesive energies of Th to Cm missed by up to 1 eV per atom.", "A label such as K1 counts that element's sites, in the structure's order.", "Our list of phases has no other structure of this formula, so none was compared.", "Uranium has no stable isotope, so this crystal is radioactive.", "Where empty 5f levels set the gap, that in r²SCAN can be far narrower than a hybrid functional's, and we haven't tested it against measurement.", "With spin–orbit coupling a gap in r²SCAN is usually too narrow, so it needn't be nearer the real one than the gap without."], "caution": "Some of these results are doubtful; see the notes after them.", "structure": {"cell": {"a": 11.365, "b": 7.323, "c": 15.844, "beta": 107.73}, "sites": [["K", "4e", -0.0003, 0.2453, 0.0465], ["K", "4e", 0.2415, 0.2415, 0.8578], ["U", "4e", 0.3303, 0.5082, 0.6419], ["Mo", "4e", 0.4199, 0.7467, 0.447], ["I", "4e", 0.0945, 0.7165, 0.73], ["I", "4e", 0.3221, 0.0132, 0.6104], ["O", "4e", 0.0062, 0.6145, 0.7948], ["O", "4e", 0.0112, 0.1859, 0.879], ["O", "4e", 0.1864, 0.018, 0.5163], ["O", "4e", 0.1957, 0.5028, 0.5462], ["O", "4e", 0.1988, 0.5218, 0.7314], ["O", "4e", 0.2813, 0.6801, 0.1696], ["O", "4e", 0.2823, 0.2002, 0.6738], ["O", "4e", 0.3022, 0.6215, 0.3756], ["O", "4e", 0.3923, 0.5243, 0.9241], ["O", "4e", 0.4182, 0.7048, 0.5594], ["O", "4e", 0.4308, 0.1865, 0.0662], ["O", "4e", 0.4657, 0.5132, 0.7365]], "relaxed_in": "r²SCAN", "before_relaxation": {"source": "a measured one from the Crystallography Open Database", "space_group": "P2_1/c", "cell": {"a": 11.372, "b": 7.29, "c": 15.712, "beta": 108.17}, "sites": [["K", "4e", 0.0009, 0.2462, 0.0496], ["K", "4e", 0.2416, 0.2406, 0.8587], ["U", "4e", 0.3304, 0.5081, 0.6404], ["Mo", "4e", 0.4217, 0.7467, 0.447], ["I", "4e", 0.094, 0.7107, 0.7287], ["I", "4e", 0.3213, 0.0123, 0.6096], ["O", "4e", 0.0052, 0.6092, 0.793], ["O", "4e", 0.0115, 0.1822, 0.8814], ["O", "4e", 0.1868, 0.0175, 0.5136], ["O", "4e", 0.1967, 0.5029, 0.5434], ["O", "4e", 0.1977, 0.5176, 0.7302], ["O", "4e", 0.2805, 0.6807, 0.1686], ["O", "4e", 0.2812, 0.1993, 0.6728], ["O", "4e", 0.304, 0.6206, 0.3743], ["O", "4e", 0.3935, 0.5249, 0.9227], ["O", "4e", 0.4206, 0.7055, 0.5603], ["O", "4e", 0.4287, 0.1879, 0.0649], ["O", "4e", 0.4645, 0.5125, 0.7362]]}}, "values": {"formation_energy_eV_per_atom": -1.762, "energy_above_hull_meV_per_atom": 0, "cohesive_energy_eV_per_atom": 4.51, "band_gap_eV": 2.44, "gap_is_direct": true, "least_direct_gap_eV": 2.44, "density_g_per_cm3": 4.54, "volume_Å3_per_atom": 17.44, "magnetic_order": "none", "formation_energy_with_spin_orbit_eV_per_atom": -1.761, "band_gap_with_spin_orbit_eV": 2.23, "least_direct_gap_with_spin_orbit_eV": 2.23, "dimensions_of_bonding": 3, "is_polar": false, "nearest_neighbours_Å": {"Mo–O": 1.72, "I–O": 1.79, "U–O": 1.79, "K–O": 2.69}, "neighbours": {"K1": "8 O (6 at 2.73 to 2.89 and 2 at 3.25 to 3.39 Å) [1 more O at 3.67 Å]", "K2": "8 O at 2.69 to 3.37 Å [3 more O at 3.65 to 3.74 Å]", "U": "7 O (2 at 1.79 to 1.80 and 5 at 2.36 to 2.42 Å, the nearest two 179° apart) [distorted UO₇ pentagonal bipyramid]", "Mo": "4 O at 1.72 to 1.83 Å [MoO₄ tetrahedron]", "I1 and I2": "3 O at 1.79 to 1.85 Å [IO₃ trigonal pyramid]", "O1": "1 I at 1.80 Å and 2 K at 2.74 and 3.24 Å", "O2 and O3": "1 I at 1.79 Å and 3 K (2 at 2.73 to 2.89 and 1 at 3.28 to 3.39 Å)", "O4": "1 U at 1.80 Å and 2 K at 2.87 and 2.88 Å", "O5": "1 I at 1.85 Å, 1 U at 2.36 Å and 1 K at 2.81 Å", "O6": "1 I at 1.83 Å and 1 U at 2.42 Å", "O7": "1 I at 1.83 Å, 1 U at 2.41 Å and 2 K at 3.10 and 3.25 Å", "O8 and O9": "1 Mo at 1.72 to 1.73 Å and 1 K at 2.69 to 2.74 Å", "O10": "1 Mo at 1.81 Å and 1 U at 2.36 Å", "O11": "1 Mo at 1.83 Å, 1 U at 2.37 Å and 1 K at 3.37 Å", "O12": "1 U at 1.79 Å"}, "shortest_distances_of_other_pairs_Å": {"K–I": 3.65, "K–K": 3.88, "U–Mo": 3.94}, "lowest_mixture_of_other_formulas": [{"formula": "K2U3O8(IO3)4", "space_group": "P-1", "share_of_atoms": 0.403, "formation_energy_eV_per_atom": -1.786, "structure_is_from": "the Materials Project"}, {"formula": "KMoO3(IO3)", "space_group": "P2_1/c", "share_of_atoms": 0.25, "formation_energy_eV_per_atom": -1.495, "structure_is_from": "the Materials Project"}, {"formula": "K2UMo2O10", "space_group": "P2_1/c", "share_of_atoms": 0.208, "formation_energy_eV_per_atom": -2.536, "structure_is_from": "the Materials Project"}, {"formula": "KIO3", "space_group": "R3", "share_of_atoms": 0.139, "formation_energy_eV_per_atom": -0.994, "structure_is_from": "the Materials Project"}], "energy_above_that_mixture_meV_per_atom": -2}, "measured": ["Measured at 193 K: a = 11.372 Å, b = 7.290 Å, c = 15.712 Å and β = 108.17° (Sykora et al., Inorganic Chemistry, 2002; COD 4318642). The relaxed volume is 1.5% larger. In the measured cell, the relaxed fractional coordinates put every atom within 0.05 Å of its measured place.", "Measured: volume 17.19 Å³/atom (193 K, diffraction)."], "notes_on_the_results": {"notes": ["Through its 7 O, U shares corners with 2 Mo and 3 I. Through its 4 O, Mo shares corners with 2 U. Through its 3 O, I1 shares a corner with 1 U. Through its 3 O, I2 shares corners with 2 U. That count leaves out K.", "The formation energy is relative to bcc K, α-U, bcc Mo, solid I₂ and O₂ molecules.", "The relaxed crystal is itself among the listed phases, one from the Materials Project, and the Materials Project or the COD lists a sample in its space group.", "No moments survive from a start with parallel spins.", "The band gap is direct, at Γ. The conduction bands are as low at the zone-boundary point k = (0.5, 0, 0), to within 0.01 eV. Here k is in the reciprocal axes of the conventional cell.", "Its band edges weren't searched for again with spin–orbit coupling, so its gap with that may be too wide."]}, "run_times": {"relaxation_and_ground_state": ["The learned potential PET-OMat, first guess at the structure, which DFT may not use (72 atoms): 23 s on 4 vCPUs (Intel Xeon).", "r²SCAN single point, 3 runs (72 atoms): from 19 s (9 k-points) to 44 s (8 k-points, spin-polarised) on 16 vCPUs (Intel Xeon), summing to 1.8 min.", "r²SCAN relaxation (72 atoms, 8 k-points, 12 steps): 7.8 min on 16 vCPUs (Intel Xeon).", "r²SCAN single point with band energies (72 atoms, 8 k-points, bands at 55 k-points): 48 s on 16 vCPUs (Intel Xeon).", "r²SCAN single point with band energies (72 atoms, 8 k-points, bands at 13 k-points): 4 s on one H100 GPU.", "r²SCAN+SOC single point with band energies (72 atoms, 9 k-points, bands at 8 k-points): 1.7 min on 16 vCPUs (Intel Xeon).", "Together these used 3.3 vCPU-hours and 4 s of an H100."]}}